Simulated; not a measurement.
{"formula": "BaFeCr2O8", "space_group": "P-1", "property": "effective masses", "method": {"name": "r²SCAN+U without spin–orbit coupling or phonons, as the bare bands' conductivity masses, averaged over each edge's carriers at 300 K", "program": "The DFT code and BoltzTraP2 26.3.1"}, "notes": ["A carrier's mass is the harmonic mean over directions.", "The distance to the next band is the least at one k-point, among the states within 0.1 eV of the edge.", "The moments are held in their order, which a real crystal may have lost at 300 K. Another order, even of nearly the same energy, can halve or double a heavy mass.", "Values are capped at 50 mₑ. A heavier mass is only rough, and the interpolation's noise can make it far too light.", "These masses can depend strongly on the U, and with the same U two codes differed by a quarter in one of our tests. Real carriers in such a crystal may hop as small polarons, which are left out.", "The remaining notes are on the crystal's structure and ground state.", "In our tests on oxides, the gap in r²SCAN with a U missed measured ones by 0.5 eV on average, and was about as often too wide as too narrow.", "r²SCAN+U can choose the wrong magnetic order, or give one to a crystal that really has none.", "With a U, an order of the d orbitals can distort a crystal far more than it really does."], "caution": "Some of these results are doubtful; see the notes after them.", "structure": {"cell": {"a": 5.348, "b": 5.36, "c": 7.268, "alpha": 89.33, "beta": 89.89, "gamma": 60.19}, "sites": [["Ba", "1a", 0, 0, 0], ["Fe", "1b", 0, 0, 0.5], ["Cr", "2i", 0.3316, 0.3373, 0.747], ["O", "2i", 0.1033, 0.2374, 0.6767], ["O", "2i", 0.2294, 0.6699, 0.6789], ["O", "2i", 0.3335, 0.3301, 0.9716], ["O", "2i", 0.3407, 0.8882, 0.3227]], "relaxed_in": "r²SCAN+U (U = 2.5 eV on Fe and 1 eV on Cr)", "starting_structure": "a calculated one from the Alexandria database"}, "values": {"electron_mass_mₑ": 16, "electron_masses_by_direction_mₑ": {"at 5° from c": 12, "at 9° from the normal to the bc plane": 15, "at 9° from b": 25}, "electron_density_of_states_mass_mₑ": 13, "effective_density_of_conduction_states_at_300_K_per_cm3": 1.2e+21, "distance_to_the_next_conduction_band_of_its_spin_eV": 0.0, "hole_mass_mₑ": 19, "hole_masses_by_direction_mₑ": {"at 2° from a": 6.6, "at 16° from [011]": "over 50", "at 31° from [01−1]": "over 50"}, "hole_density_of_states_mass_mₑ": 14, "effective_density_of_valence_states_at_300_K_per_cm3": 1.3e+21, "distance_to_the_next_valence_band_of_its_spin_eV": 1.44}, "ground_state": {"method": "r²SCAN+U", "program": "dft", "energy_above_hull_meV_per_atom": 56, "magnetic_order": "antiferromagnetic", "kind_of_order_is_decided_in_this_method": false}, "notes_on_the_results": {"notes": ["Holes: 6.61 mₑ at 2° from a, 170 at 16° from [011] and 210 at 31° from [01−1], with a harmonic mean of 18.5. Their density-of-states mass, with all bands and valleys, is 14.1 mₑ. At the edge's own wavevector, the next band of its spin lies 1.54 eV lower. Among the states within 0.1 eV of the edge, that vertical distance falls to about 1.44 eV.", "The magnetic cell is twice as large as the crystal's primitive cell. That folds the bands, so the next band can be the same one, brought from another wavevector.", "The remaining notes are on the crystal's structure and ground state.", "The crystal's relaxation began in space group P-3m1 with 12 atoms in the primitive cell, and didn't keep that symmetry."], "on_the_method": {"known_error": "We have no test on magnets or on bands as narrow as its electrons' and holes', whose masses depend strongly on the functional and the U, and whose real carriers often hop as small polarons."}}, "run_times": {"this_property": ["r²SCAN+U single point with band energies, 5 runs (24 atoms, 128 k-points, spin-polarised): from 37 s (bands at 74 k-points) to 93 s (bands at 320 k-points) on 16 vCPUs (AMD EPYC), summing to 5.8 min.", "BoltzTraP2, band interpolation and Boltzmann transport (24 atoms, 18 bands, 440 irreducible k-points): 12 s on 4 vCPUs (AMD EPYC).", "Together these used 93 vCPU-minutes."]}}